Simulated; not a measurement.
{"material": "amorphous Si₀.₆Hf₀.₄O₂ on monolayer WS₂", "family": "amorphous insulators on monolayer channels", "design": {"channel": "WS2", "host": "Si", "guest": "Hf", "share": 0.4, "nitrogen": 0}, "what": "one periodic stack of amorphous Si₀.₆Hf₀.₄O₂ and monolayer WS₂, with two interfaces", "formula": "Hf16W12H8O84S24Si24", "method": "A stack is periodic, with one perfect trigonal prismatic sheet of 12 formula units between the two faces of a film of the insulator. The film was melted and quenched alone by the learned potential PET-MAD, with every mass set to 25 u, and four hydrogens on each face, which extra anions balance (two H₂O in an oxide). Restraints kept it within 21 Å, the anions apart, and each hydrogen on an anion near its face. That potential, with D3's dispersion, laid the sheet on the film and set the stack's height. Then r²SCAN+rVV10 relaxed its atoms for up to about eight steps at Γ, and r²SCAN at one other k-point lined up the sheet and the film's middle by the potentials at their atoms. The insulator's edges are medians over 6 cells of the glass alone, which PET-MAD quenched and r²SCAN relaxed. They are from PBE0 with 1/ε∞ of exact exchange, in one snapshot of PET-MAD's zero-point and 300 K vibrations. The sheet is cut from the 2H crystal, as r²SCAN+rVV10 relaxes that. Its edges are the free sheet's in HSE06, each moved as spin–orbit coupling moves r²SCAN's. The code is our DFT code, but for the crystal, the spin–orbit shifts and the glass's ε∞, which are VASP's.", "check_against_measurements": {"summary": "This method failed its check, against 20 barriers for holes by photoemission on MoS₂ and WS₂ of one or more layers. A change of insulator was 1.31 eV off (root mean square), where 0.5 was allowed and predicting no change gives 1.28. The values were 1.0 eV off, and the worst, one each of TiO₂ and ZnO, 2.5 eV. Three changes of channel on silica were 0.95 eV off, against 0.57. Six conduction edges by internal photoemission were from 0.4 eV too low to 1.4 eV too high. These figures are from before hydrogen was tethered to the anions in the melt. The channel's gap, which the barrier for electrons subtracts, is unchecked, as are the density, the permittivity and the bonds.", "properties": {}}, "caveats": ["The barriers rest on the dipoles of the film's faces, which the potential and the assumed amount of hydrogen set, and the standard errors leave that out. The potential feels no long-range field, and nothing keeps a film unpolarised. So a stack's barriers are for the film's middle, between faces whose own can differ by 2 eV. An insulator that is grown on a sheet may meet it quite differently, and its screening of the sheet's gap isn't included.", "A stack has a gap if r²SCAN gives it over 0.3 eV at its one k-point. The others are averaged in, and the mean is unsound if they are the majority.", "By our own rule, a cell is partly crystallised if its cations' strongest Bragg peak is over half a perfect crystal's. Glassy ones have 0.15 to 0.4 of it, and some lie between.", "The hybrid's gaps of these glasses can miss those of real films by about 2 eV either way. Silica's is 9.9 eV against a measured 8.9 (Afanas'ev and Stesmans, 2000).", "The quick quench leaves defects in some films, such as molecules of water, or silicon with under four anions."], "against_photoemission": "This very pair wasn't compared. In the check's SiO₂ on monolayer WS₂, the barrier for holes is 0.97 eV above one group's measured value. In the check's SiO₂ on multilayer WS₂, the insulator's conduction edge over the channel's valence edge is 0.59 eV above one group's measured value, and the barrier for holes is 0.85 eV above one group's measured value. This design may miss by another amount.", "this_stack": {"electron_barrier_ev": 1.787, "hole_barrier_ev": 4.103, "r2scan_gap_at_one_k_point_ev": 2.483}, "mean_of_all_stacks": {"electron_barrier_ev": 1.982, "hole_barrier_ev": 3.908, "percent_with_a_gap": 100.0}, "partly_crystallised": false, "strongest_bragg_peak_of_the_cations": 0.244, "closest_pair_across_without_hydrogen": {"atoms": "S–O", "angstrom": 2.93}, "hydrogens_on_no_anion": 0, "oxygens_with_two_or_more_hydrogens": 0, "silicons_with_under_four_anions": 0, "quench_ps": 14.1, "structure_from_learned_potential": {"lattice_angstrom": [[10.97, 0.0, 0.0], [-5.485, 9.5, 0.0], [0.0, 0.0, 27.143]], "sites_fractional": [["W", 0.1501, 0.6462, 0.0656], ["S", 0.8168, 0.3131, 0.0082], ["S", 0.8173, 0.314, 0.1231], ["W", 0.3154, 0.9784, 0.0664], ["S", 0.9836, 0.6462, 0.008], ["S", 0.983, 0.6463, 0.123], ["W", 0.1507, 0.1465, 0.0657], ["S", 0.8174, 0.8132, 0.0073], ["S", 0.8166, 0.8131, 0.1227], ["W", 0.3166, 0.479, 0.0653], ["S", 0.9846, 0.1473, 0.0081], ["S", 0.9834, 0.1469, 0.1228], ["W", 0.484, 0.814, 0.0651], ["S", 0.1506, 0.4795, 0.0084], ["S", 0.1504, 0.4799, 0.1231], ["W", 0.4837, 0.3135, 0.0657], ["S", 0.1506, 0.9799, 0.0083], ["S", 0.1491, 0.98, 0.1235], ["W", 0.6511, 0.6469, 0.0649], ["S", 0.3176, 0.3126, 0.008], ["S", 0.3175, 0.3136, 0.1232], ["W", 0.8169, 0.9793, 0.0653], ["S", 0.4838, 0.6464, 0.0075], ["S", 0.4831, 0.6468, 0.1215], ["W", 0.6508, 0.1461, 0.0658], ["S", 0.3161, 0.813, 0.0081], ["S", 0.3169, 0.8121, 0.1232], ["W", 0.8167, 0.48, 0.0653], ["S", 0.4817, 0.1438, 0.0097], ["S", 0.4842, 0.1472, 0.1233], ["W", 0.9834, 0.8132, 0.0655], ["S", 0.65, 0.4793, 0.0078], ["S", 0.6506, 0.4809, 0.1228], ["W", 0.9838, 0.3136, 0.0656], ["S", 0.6508, 0.9808, 0.0078], ["S", 0.6507, 0.9796, 0.1229], ["Si", 0.1732, 0.404, 0.5887], ["O", 0.4297, 0.1814, 0.4599], ["O", 0.6378, 0.667, 0.218], ["O", 0.1189, 0.8543, 0.4864], ["O", 0.7149, 0.0873, 0.5533], ["O", 0.0909, 0.6874, 0.5663], ["O", 0.4069, 0.2324, 0.5542], ["Hf", 0.0281, 0.9873, 0.4792], ["Hf", 0.1488, 0.6741, 0.6367], ["O", 0.1484, 0.1391, 0.5245], ["Si", 0.0245, 0.7556, 0.533], ["Hf", 0.6634, 0.7244, 0.8132], ["Si", 0.2295, 0.5086, 0.3108], ["O", 0.2356, 0.472, 0.5347], ["O", 0.389, 0.8979, 0.3147], ["O", 0.8708, 0.817, 0.803], ["O", 0.2036, 0.533, 0.6244], ["O", 0.6255, 0.0619, 0.3553], ["O", 0.9174, 0.2764, 0.3926], ["Hf", 0.0393, 0.6962, 0.429], ["Si", 0.3379, 0.0119, 0.3242], ["O", 0.0287, 0.7393, 0.8515], ["O", 0.3918, 0.2955, 0.376], ["O", 0.74, 0.5396, 0.6813], ["Si", 0.7504, 0.2393, 0.804], ["O", 0.5737, 0.2693, 0.9171], ["O", 0.293, 0.4229, 0.8111], ["O", 0.0206, 0.5575, 0.7002], ["Si", 0.7146, 0.0102, 0.7328], ["O", 0.6569, 0.0662, 0.4588], ["O", 0.8084, 0.7495, 0.3041], ["O", 0.8136, 0.2893, 0.862], ["Si", 0.781, 0.1036, 0.4979], ["O", 0.0704, 0.5245, 0.9067], ["O", 0.0652, 0.0291, 0.7012], ["O", 0.634, 0.4078, 0.5035], ["O", 0.2498, 0.7635, 0.4282], ["O", 0.41, 0.9428, 0.512], ["Si", 0.5182, 0.0852, 0.6893], ["Si", 0.3341, 0.6814, 0.4116], ["O", 0.0506, 0.7625, 0.7555], ["O", 0.3877, 0.3885, 0.4815], ["O", 0.8158, 0.102, 0.6894], ["Si", 0.5295, 0.9029, 0.3397], ["O", 0.1501, 0.3664, 0.4462], ["O", 0.6411, 0.3138, 0.3659], ["Si", 0.5177, 0.3176, 0.3363], ["Hf", 0.4821, 0.9402, 0.5789], ["Hf", 0.9735, 0.5385, 0.8494], ["O", 0.7698, 0.4935, 0.8686], ["O", 0.7782, 0.5471, 0.5838], ["O", 0.9895, 0.0617, 0.3331], ["O", 0.3528, 0.2924, 0.7463], ["Hf", 0.4587, 0.9863, 0.4449], ["O", 0.1655, 0.1029, 0.4265], ["O", 0.5559, 0.8129, 0.5776], ["O", 0.8938, 0.6292, 0.4979], ["Si", 0.7388, 0.5602, 0.5272], ["O", 0.9839, 0.7421, 0.6435], ["O", 0.8514, 0.3858, 0.7757], ["O", 0.5875, 0.8148, 0.3134], ["O", 0.1553, 0.9938, 0.8026], ["O", 0.9601, 0.8558, 0.5498], ["O", 0.4805, 0.7386, 0.8083], ["O", 0.8382, 0.9872, 0.4964], ["O", 0.5678, 0.5306, 0.7881], ["O", 0.9576, 0.8385, 0.4149], ["O", 0.6775, 0.8498, 0.7427], ["Hf", 0.2362, 0.0905, 0.7397], ["O", 0.1316, 0.3402, 0.3142], ["O", 0.0085, 0.293, 0.588], ["O", 0.403, 0.5534, 0.7244], ["O", 0.9072, 0.2606, 0.4888], ["O", 0.4384, 0.1689, 0.3031], ["O", 0.0558, 0.1477, 0.2428], ["O", 0.6619, 0.7144, 0.8849], ["O", 0.3256, 0.8422, 0.6231], ["O", 0.1752, 0.9507, 0.3124], ["Si", 0.0069, 0.1851, 0.2949], ["O", 0.68, 0.6667, 0.5239], ["O", 0.4785, 0.8322, 0.3975], ["Si", 0.4659, 0.3071, 0.5018], ["Si", 0.1134, 0.6581, 0.7461], ["Si", 0.9968, 0.3552, 0.4418], ["O", 0.7706, 0.7597, 0.6272], ["Hf", 0.9999, 0.942, 0.6377], ["Hf", 0.9856, 0.8851, 0.3422], ["Si", 0.3248, 0.1638, 0.412], ["O", 0.3475, 0.0353, 0.3872], ["O", 0.5472, 0.9645, 0.717], ["Hf", 0.4456, 0.7431, 0.7403], ["Hf", 0.7421, 0.8448, 0.5631], ["O", 0.2532, 0.3159, 0.6026], ["Si", 0.6786, 0.3266, 0.8706], ["O", 0.6256, 0.2292, 0.7164], ["O", 0.8361, 0.3491, 0.6412], ["O", 0.5783, 0.0896, 0.633], ["O", 0.3728, 0.6142, 0.4573], ["O", 0.8848, 0.0154, 0.605], ["Si", 0.0242, 0.8327, 0.8059], ["Si", 0.4057, 0.4488, 0.7674], ["O", 0.1453, 0.5865, 0.2915], ["Hf", 0.8268, 0.1748, 0.6197], ["Si", 0.0066, 0.5964, 0.3038], ["Hf", 0.7855, 0.2602, 0.3419], ["Hf", 0.5755, 0.6384, 0.2852], ["O", 0.2769, 0.5745, 0.3669], ["Hf", 0.8027, 0.4096, 0.7032], ["O", 0.0095, 0.5084, 0.4418], ["O", 0.1899, 0.0482, 0.6087], ["Si", 0.2463, 0.1831, 0.5739], ["O", 0.3683, 0.5551, 0.2792], ["O", 0.8622, 0.1873, 0.2899], ["O", 0.0212, 0.6883, 0.355], ["O", 0.7485, 0.1005, 0.784], ["O", 0.601, 0.2309, 0.8208], ["Si", 0.2856, 0.4568, 0.4811], ["Si", 0.8114, 0.6378, 0.6349], ["O", 0.8708, 0.4475, 0.3076], ["O", 0.2646, 0.7376, 0.7176], ["O", 0.5602, 0.4581, 0.3066], ["O", 0.1179, 0.583, 0.7957], ["O", 0.3588, 0.0433, 0.7001], ["O", 0.9882, 0.6884, 0.2593], ["H", 0.0209, 0.1664, 0.2129], ["H", 0.8441, 0.7097, 0.2793], ["H", 0.5774, 0.6504, 0.19], ["H", 0.0738, 0.766, 0.2466], ["H", 0.3, 0.5064, 0.8253], ["H", 0.7207, 0.684, 0.9006], ["H", 0.4965, 0.1744, 0.9148], ["H", 0.1564, 0.602, 0.9188]]}, "structure_after_r2scan": {"lattice_angstrom": [[10.97, 0.0, 0.0], [-5.485, 9.5, 0.0], [0.0, 0.0, 27.143]], "sites_fractional": [["W", 0.1203, 0.5755, 0.0678], ["S", 0.7881, 0.2434, 0.0106], ["S", 0.7871, 0.2429, 0.126], ["W", 0.2866, 0.9091, 0.0682], ["S", 0.9532, 0.5753, 0.0101], ["S", 0.9544, 0.5767, 0.1257], ["W", 0.1209, 0.0762, 0.0679], ["S", 0.7875, 0.743, 0.0096], ["S", 0.7895, 0.7442, 0.1251], ["W", 0.2859, 0.4082, 0.0676], ["S", 0.9543, 0.0768, 0.0101], ["S", 0.9535, 0.0757, 0.1255], ["W", 0.4539, 0.7436, 0.0676], ["S", 0.1198, 0.4087, 0.0099], ["S", 0.1207, 0.4095, 0.1259], ["W", 0.454, 0.2436, 0.0681], ["S", 0.121, 0.9098, 0.0099], ["S", 0.1201, 0.9091, 0.1258], ["W", 0.6213, 0.5772, 0.0679], ["S", 0.2873, 0.2424, 0.0099], ["S", 0.2869, 0.2428, 0.1258], ["W", 0.7871, 0.9095, 0.0676], ["S", 0.4537, 0.5761, 0.0099], ["S", 0.4518, 0.5753, 0.1245], ["W", 0.6208, 0.0762, 0.0681], ["S", 0.2868, 0.7429, 0.0101], ["S", 0.287, 0.7424, 0.1257], ["W", 0.7869, 0.4097, 0.0682], ["S", 0.453, 0.0755, 0.0108], ["S", 0.4539, 0.0763, 0.1259], ["W", 0.9543, 0.743, 0.0675], ["S", 0.6208, 0.4113, 0.0107], ["S", 0.6205, 0.4105, 0.1261], ["W", 0.954, 0.2432, 0.0681], ["S", 0.6206, 0.91, 0.0098], ["S", 0.6207, 0.9093, 0.1257], ["Si", 0.1754, 0.424, 0.5875], ["O", 0.4341, 0.2053, 0.4594], ["O", 0.6289, 0.6914, 0.2182], ["O", 0.123, 0.8774, 0.4864], ["O", 0.7184, 0.1117, 0.553], ["O", 0.0926, 0.7062, 0.5656], ["O", 0.4116, 0.2559, 0.5538], ["Hf", 0.032, 0.0096, 0.4791], ["Hf", 0.151, 0.6939, 0.6364], ["O", 0.1523, 0.1609, 0.5243], ["Si", 0.0285, 0.7776, 0.5328], ["Hf", 0.6783, 0.7251, 0.8054], ["Si", 0.2276, 0.5301, 0.3111], ["O", 0.2414, 0.4969, 0.5344], ["O", 0.3933, 0.9246, 0.314], ["O", 0.8822, 0.805, 0.7905], ["O", 0.2013, 0.55, 0.6242], ["O", 0.6243, 0.0862, 0.3582], ["O", 0.9191, 0.2999, 0.393], ["Hf", 0.0436, 0.7209, 0.4284], ["Si", 0.3437, 0.0398, 0.3236], ["O", 0.0404, 0.7561, 0.8498], ["O", 0.3952, 0.3202, 0.3758], ["O", 0.7451, 0.5578, 0.681], ["Si", 0.7788, 0.2561, 0.8044], ["O", 0.6147, 0.2532, 0.923], ["O", 0.3059, 0.4391, 0.8022], ["O", 0.028, 0.5964, 0.7028], ["Si", 0.7324, 0.028, 0.7314], ["O", 0.6631, 0.0872, 0.4581], ["O", 0.8098, 0.7743, 0.3043], ["O", 0.8517, 0.3069, 0.861], ["Si", 0.786, 0.1272, 0.4979], ["O", 0.1049, 0.5587, 0.9072], ["O", 0.0711, 0.0414, 0.7008], ["O", 0.638, 0.4306, 0.5025], ["O", 0.2539, 0.7904, 0.4288], ["O", 0.4192, 0.9694, 0.5111], ["Si", 0.5303, 0.1024, 0.6914], ["Si", 0.3339, 0.7049, 0.4112], ["O", 0.1216, 0.825, 0.7566], ["O", 0.3916, 0.4123, 0.4809], ["O", 0.8308, 0.1246, 0.6882], ["Si", 0.5322, 0.9286, 0.3398], ["O", 0.1524, 0.3881, 0.4463], ["O", 0.6452, 0.3405, 0.3676], ["Si", 0.5233, 0.3446, 0.3368], ["Hf", 0.4868, 0.9635, 0.5789], ["Hf", 0.9966, 0.5587, 0.8518], ["O", 0.7915, 0.497, 0.8761], ["O", 0.7804, 0.567, 0.5832], ["O", 0.9898, 0.0846, 0.3355], ["O", 0.3581, 0.2948, 0.7416], ["Hf", 0.4656, 0.0125, 0.4439], ["O", 0.1704, 0.1275, 0.4271], ["O", 0.5598, 0.8359, 0.5789], ["O", 0.8975, 0.6526, 0.4973], ["Si", 0.7428, 0.5827, 0.5265], ["O", 0.9862, 0.762, 0.6421], ["O", 0.8692, 0.4019, 0.7748], ["O", 0.5935, 0.8442, 0.3129], ["O", 0.1487, 0.0229, 0.8068], ["O", 0.9638, 0.8774, 0.5499], ["O", 0.4952, 0.7395, 0.7996], ["O", 0.8428, 0.0108, 0.4968], ["O", 0.5812, 0.5297, 0.7825], ["O", 0.9644, 0.8636, 0.4138], ["O", 0.6998, 0.8675, 0.7377], ["Hf", 0.2372, 0.0922, 0.7409], ["O", 0.1296, 0.3618, 0.3144], ["O", 0.0113, 0.3113, 0.5849], ["O", 0.4304, 0.5634, 0.716], ["O", 0.9095, 0.2856, 0.4888], ["O", 0.4477, 0.1971, 0.3029], ["O", 0.0537, 0.166, 0.2447], ["O", 0.6858, 0.7189, 0.8762], ["O", 0.3266, 0.8622, 0.6211], ["O", 0.1816, 0.9828, 0.3126], ["Si", 0.0052, 0.2054, 0.2963], ["O", 0.6846, 0.6898, 0.5232], ["O", 0.4798, 0.8526, 0.3966], ["Si", 0.4696, 0.3308, 0.5013], ["Si", 0.1416, 0.6887, 0.746], ["Si", 0.0001, 0.3793, 0.442], ["O", 0.7718, 0.7783, 0.6265], ["Hf", 0.0033, 0.9614, 0.6368], ["Hf", 0.9906, 0.9096, 0.3411], ["Si", 0.3288, 0.1881, 0.4117], ["O", 0.352, 0.0607, 0.3866], ["O", 0.5647, 0.9833, 0.7174], ["Hf", 0.4695, 0.7524, 0.7318], ["Hf", 0.7447, 0.866, 0.563], ["O", 0.2565, 0.3377, 0.6019], ["Si", 0.7101, 0.3294, 0.8756], ["O", 0.6374, 0.2488, 0.717], ["O", 0.8544, 0.3757, 0.6438], ["O", 0.5875, 0.1081, 0.6342], ["O", 0.3746, 0.6369, 0.4562], ["O", 0.8877, 0.0355, 0.6045], ["Si", 0.042, 0.8539, 0.805], ["Si", 0.42, 0.4551, 0.7603], ["O", 0.1459, 0.6072, 0.2883], ["Hf", 0.8332, 0.197, 0.6196], ["Si", 0.0101, 0.62, 0.3031], ["Hf", 0.7871, 0.2834, 0.3427], ["Hf", 0.5789, 0.6652, 0.286], ["O", 0.2654, 0.5963, 0.3674], ["Hf", 0.8127, 0.4322, 0.7051], ["O", 0.0159, 0.534, 0.4416], ["O", 0.194, 0.0691, 0.608], ["Si", 0.2504, 0.2049, 0.5735], ["O", 0.3717, 0.5774, 0.2831], ["O", 0.8588, 0.205, 0.2913], ["O", 0.0281, 0.7133, 0.354], ["O", 0.7718, 0.1157, 0.7831], ["O", 0.6297, 0.2408, 0.8249], ["Si", 0.2889, 0.48, 0.4806], ["Si", 0.8133, 0.6568, 0.6345], ["O", 0.8749, 0.4704, 0.3089], ["O", 0.2844, 0.7426, 0.7136], ["O", 0.5679, 0.4862, 0.3074], ["O", 0.1329, 0.6072, 0.7953], ["O", 0.3696, 0.0536, 0.7021], ["O", 0.9892, 0.7158, 0.2607], ["H", 0.0036, 0.1623, 0.2152], ["H", 0.8432, 0.7345, 0.2788], ["H", 0.5675, 0.6361, 0.1915], ["H", 0.042, 0.738, 0.2305], ["H", 0.3216, 0.525, 0.8174], ["H", 0.7264, 0.6708, 0.8934], ["H", 0.5433, 0.1559, 0.9197], ["H", 0.1937, 0.6304, 0.92]]}, "definitions": "The barrier for holes is the channel's valence edge less the insulator's, and that for electrons is the insulator's conduction edge less the channel's. By our own rule, the glass's valence edge passes over one filled level for every 20 anions, which in oxides usually puts it 0.2 to 0.7 eV under the highest, and with nitrogen can put it further. Its conduction edge passes over up to as many empty levels that are spread over fewer than ten atoms.", "run_times": ["r²SCAN and HSE06 on the channel in our DFT code, 2 runs (3 to 12 atoms): 22 to 28 s each on 16 vCPUs (AMD EPYC, Intel Xeon).", "melt, quench and vibrations of the glass with PET-MAD, 6 runs (105 atoms): 2,410 to 2,754 s each on 4 vCPUs (AMD EPYC).", "r²SCAN relaxation of the glass in our DFT code, 6 runs (105 atoms): 123 to 707 s each on 16 vCPUs (AMD EPYC, Intel Xeon).", "levels of the glass in our DFT code, once with HSE06 and twice with dielectric-dependent PBE0, 6 runs (105 atoms): 325 to 522 s each on 16 vCPUs (AMD EPYC).", "melt and quench of the film with PET-MAD, 16 runs (132 atoms): 745 to 2,670 s each on 4 vCPUs (AMD EPYC, Intel Xeon).", "relaxation of the sheet on the film with PET-MAD and D3, 16 runs (168 atoms): 366 to 956 s each on 4 vCPUs (AMD EPYC, Intel Xeon).", "r²SCAN+rVV10 relaxation of the stack in our DFT code, 16 runs (168 atoms): 78 to 329 s each on 16 vCPUs (AMD EPYC, Intel Xeon)."]}